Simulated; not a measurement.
{"formula": "Na2MnGaF7", "space_group": "P3_121", "property": "altermagnetism and spin splitting", "method": {"name": "r²SCAN+U (U = 1.7 eV on Mn)", "program": "dft", "known_error": "Its classing of a given order agreed with a second analysis for all 137 antiferromagnets in our tests, and r²SCAN overstated the largest splitting by 40% in the one metal that we set against photoemission (Yang et al., arXiv:2405.12575)."}, "notes": ["These values belong to the calculated collinear order, which may well not be the real one, and another order would have others.", "The remaining notes are on the crystal's structure and ground state.", "In our tests on five chlorides and bromides, the gap in r²SCAN with a U was up to 1.5 eV too narrow. We have tested no fluoride, whose gap may be several eV too narrow.", "r²SCAN+U can choose the wrong magnetic order, or give one to a crystal that really has none."], "caution": "Some of these results are doubtful; see the notes after them.", "values": {"is_altermagnet": true, "largest_spin_moment_within_a_sphere_μB": 4.22, "wave_type": "d", "mean_splitting_in_the_top_1_eV_of_filled_states_eV": 0.005, "mean_splitting_in_the_bottom_1_eV_of_empty_states_eV": 0.003, "largest_splitting_in_those_filled_states_eV": 0.028, "is_clearly_below_other_sorts_of_order": false, "best_other_order_less_best_altermagnet_meV_per_magnetic_atom": -0.1}, "structure": {"cell": {"a": 7.363, "c": 18.105}, "sites": [["Na", "3a", 0.1616, 0, "1/3"], ["Na", "3b", 0.137, 0, "5/6"], ["Na", "6c", 0.1026, 0.4943, 0.8354], ["Mn", "6c", 0.166, 0.5066, 0.3262], ["Ga", "3a", 0.6687, 0, "1/3"], ["Ga", "3b", 0.6849, 0, "5/6"], ["F", "6c", 0.0422, 0.6183, 0.9536], ["F", "6c", 0.0501, 0.2354, 0.0303], ["F", "6c", 0.0556, 0.205, 0.5501], ["F", "6c", 0.087, 0.7106, 0.5661], ["F", "6c", 0.1498, 0.5692, 0.2145], ["F", "6c", 0.1872, 0.5738, 0.6934], ["F", "6c", 0.2015, 0.4199, 0.4319]], "relaxed_in": "r²SCAN+U (U = 1.7 eV on Mn)", "starting_structure": "a measured one from the Crystallography Open Database"}, "ground_state": {"method": "r²SCAN+U", "program": "dft", "energy_above_hull_meV_per_atom": 15, "magnetic_order": "antiferromagnetic"}, "notes_on_the_results": {"notes": ["In the calculated order, spins are opposed in all of the Mn–Mn pairs at 3.69 Å. The real crystal's pattern can be another.", "It is an altermagnet, of d-wave type. No translation or inversion takes one spin's atoms to the other's, but a twofold rotation does. So the two spins' bands are split, with a sign that changes across two surfaces through Γ. Of the orders that were searched, the best that isn't an altermagnet lies within 0.5 meV per Mn of it, which is too close to rank. That compares the best order of each sort on the structure and k-points of the search's rougher runs, and so leaves out what each gains by relaxing. The two oppose about the same shares of the near pairs of spins, so a list of orders by those shares may show them as one. An order that alternates from cell to cell is no altermagnet. For each of the 5 distinct ways to double the cell, the one that is most like this order was also run, with no atom moved from this order's own relaxed structure. The lowest of those, which alternates across the (001) planes, lies within 0.5 meV per Mn of it, which is too close to rank. The energy that is given for the best other order counts the lowest of the doubled cells too.", "The splittings leave out spin–orbit coupling, and are between each band and the same band of the other spin at its k-point. A mean splitting is over a mesh of 251 k-points that is skewed to keep off the planes where symmetry allows no splitting. The largest splitting found in the top 1 eV of the filled states is 0.028 eV, between −0.03 and 0.00 eV from the valence top, at L. Bands are paired in order of energy, which understates a splitting where they cross.", "The remaining notes are on the crystal's structure and ground state.", "In rougher runs, whose k-points may differ, another magnetic order lies only 1.6 meV per Mn above the one that is given, and has a gap in r²SCAN+U that is about 0.4 eV narrower."]}, "run_times": {"this_property": ["r²SCAN+U single point with band energies (66 atoms, 50 k-points, bands at 125 k-points, spin-polarised): 9.4 min on 16 vCPUs (Intel Xeon).", "r²SCAN+U single point, 6 runs (spin-polarised): from 78 s to 5.0 min (both of those: 132 atoms, 16 k-points) on 16 vCPUs, summing to 18 min.", "Together these used 7.2 vCPU-hours."]}}